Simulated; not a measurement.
{"subject": "Si with Cd on 3.12% of the Si sites (1.5×10²¹ cm⁻³)", "series": ["Dopants on 3.12% of the Si sites of Si (1.5×10²¹ cm⁻³)", "Cd in Si"], "host": {"name": "Si", "space_group": "Fd-3m", "conventional_vectors_ang": {"a": [5.444, 0.0, 0.0], "b": [0.0, 5.444, 0.0], "c": [0.0, 0.0, 5.444]}, "about": "Its lattice was relaxed beforehand in our DFT code, with r²SCAN.", "conduction_edge_at": "0.83 of the way from Γ to X", "valence_edge_at": "Γ"}, "cell": {"about": "One neutral dopant in a periodic cell with the undoped lattice, so the dopants form an ordered array, all of them substitutional, with no pairs, clusters or compensating defects. It doesn't show whether so much can be dissolved, or how much of it would be active in a real sample. In particular, one neutral dopant can't form a negative DX centre by taking another's electron.", "formula": "Si31Cd", "nearest_dopants_apart_ang": 9.4, "vectors_ang": [[-5.444, 5.444, 5.444], [5.444, -5.444, 5.444], [5.444, 5.444, -5.444]]}, "structure": {"method": "r²SCAN in VASP 6.6.1 (our patched build), on a k-mesh of 3×3×3, through Γ, with our own optimiser. PBEsol first relaxed 6 starts with no symmetry in a cell of 64 atoms: the dopant on its site, with its neighbours moved out or in, with a bond broken in either of two ways, and shaken. r²SCAN then relaxed the lowest few there, each with the symmetry that it nearly had, and the best once more with no symmetry and a bond stretched. The lowest, and up to three others that might be lower at this concentration, were then relaxed in this cell. A form with less symmetry is taken only if it's lower by about 0.03 eV. In r²SCAN, a dopant whose valence differs from the replaced atom's began with a moment, and unless one is given lost it, or was lower without it. A hybrid's own relaxation, which wasn't run, might trap a carrier that this leaves free.", "site": "Si site, beside 4 Si", "point_group": "-43m", "keeps_the_site's_symmetry": true, "dopant's_move_ang": 0.0, "bonds_ang": ["Si 2.520", "Si 2.520", "Si 2.520", "Si 2.520"], "the_replaced_atom's_bonds_ang": ["Si 2.357", "Si 2.357", "Si 2.357", "Si 2.357"], "atoms_near_the_dopant_ang": ["Cd 0.000 0.000 0.000", "Si -1.455 1.455 1.455", "Si -1.455 -1.455 -1.455", "Si 1.455 -1.455 1.455", "Si 1.455 1.455 -1.455", "Si 0.004 -2.742 2.742", "Si 0.004 2.742 -2.742", "Si -2.742 0.004 2.742", "Si 2.742 2.742 -0.004", "Si 2.742 -0.004 2.742", "Si -2.742 2.742 0.003", "Si -0.003 2.742 2.742", "Si -0.003 -2.742 -2.742", "Si 2.742 0.004 -2.742", "Si 2.742 -2.742 0.003", "Si -2.742 -0.003 -2.742", "Si -2.742 -2.742 -0.004"]}, "lattice_strain": {"method": "r²SCAN in VASP 6.6.1 (our patched build): the doped cell's stress, less the undoped cell's and corrected for the plane waves' cutoff and the forces left on its atoms, over the host's stiffness. This is the strain that would free the cell, to first order, averaged over the dopant's orientations. It includes the free carriers' own effect. The bands below are at the undoped lattice, and the gap's further change is the undoped host's under this strain, in r²SCAN.", "known_error": "Against measured lattices, for 17 dopants in Si, Ge, diamond, GaAs, GaSb and two oxides, the median error in the strain over the dopants' density was 0.25 Å³, or 9%, with every sign right, which passed our check. In those oxides, Nb's in SrTiO₃ was 1% too large, and Sn's in In₂O₃ 37% too small. It has no layered host.", "mean_linear_strain_percent": 0.481, "linear_strain_over_the_dopants'_density_ang3": 3.11, "gap's_further_change_eV": 0.025}, "bands": {"method": "Each method is a self-consistent run in VASP 6.6.1 (our patched build) on the structure above, with a Gaussian smearing of 0.08 eV and no spin–orbit coupling. Our own script unfolds its orbitals by projecting them on the host's Bloch states. A doped cell's band edge is where most of the weight of the host's edge state has gone, so the dopant's own states may lie in the gap beyond it. Where the dopant splits degenerate states, an edge or valley is the mean of those that fold onto one k-point of the cell. Changes are from the same cell with no dopant, and an edge's own shift is against the mean potential at the cores of the host's atoms beyond the dopant's neighbours. A share on an atom is that of the weight within all the atoms' spheres. Carriers count as free where over half of their orbital (or 35%, if that gives a whole number of them) lies on the host's few states nearest the edge, or nearly all on its nearest dozen, and the edge itself holds some. Two filled orbitals that share one such state evenly count as one. The plane waves reach 330 eV, with the PAW files Cd_GW and Si_GW. Levels are from the doped cell's valence edge, and their ranges are over the k-points that were run. The dopant's own are the states with over a quarter of their weight on it, within the energies that were looked at. For these levels, an edge that isn't well defined is taken as the undoped cell's, aligned by the potential at the cores, or, in a cell with no free carriers or partly filled band, as its lowest empty level, if that is higher.", "known_error": "Which of a dopant's carriers are bound, and its own levels, weren't checked against measurements, and one dopant in a cell can't be a mixture of charge states. Mo on 6.25% of In₂O₃'s In sites has no free electrons here in HSE06, though measured Mo-doped films have 2 to 5×10²⁰ cm⁻³. In our tests on F in ZnO and Al in Si, a cutoff of 620 eV with finer grids moved the meta-GGAs' change of gap, Fermi level and mass by at most 1%. For Al in 54 atoms of Si, a finer k-mesh moved HSE06's by 3%, 1% and under 1%. The array's shape matters. For 147 dopants in two shapes of cell, scaled to one concentration, r²SCAN's change of gap differed by a median of 0.012 eV (28% of it), and for one in ten by over 0.04 eV, or more than its own size.", "HSE06, a screened hybrid": {"k_mesh": "2×2×2, shifted off Γ", "spin": "It was started with a moment, and the array's moments are all parallel. An edge's level is the two spins' mean.", "outcome": "The dopant mixes so strongly with the host's valence band that its holes are neither clearly free nor clearly bound, so they are given no number, Fermi level or mass.", "moment_bohr_magnetons": {"in_the_dopant's_sphere": 0.2, "in_its_neighbours'": 0.41}, "undoped_gap_eV": 1.142, "conduction_edge": {"shift_eV": 0.142, "weight_kept_percent": 94, "on_the_dopant_percent": 3.4, "minority_spin_over_majority_eV": 0.042}, "valence_edge": {"note": "It isn't well defined, since the dopant spreads its weight over levels that lie well apart.", "split_in_the_minority_spin_between": [{"shift_eV": -0.567, "weight_percent": 42}, {"shift_eV": 0.925, "weight_percent": 53}]}, "impurity_bands_in_the_gap": [{"spin": "minority", "range_at_its_few_k_points_eV": [-0.17, 0.92], "on_the_dopant_percent": 20, "on_its_neighbours_percent": 36, "can_hold_electrons": 1}, {"spin": "minority", "range_at_its_few_k_points_eV": [0.18, 0.92], "on_the_dopant_percent": 21, "on_its_neighbours_percent": 34, "can_hold_electrons": 2}], "energies_looked_at_eV": [-0.8, 3.7], "notes": ["Its k-mesh is too coarse to give a wide band's mean level or filling, and may part one such band into several entries."]}, "r²SCAN, a meta-GGA": {"k_mesh": "6×6×6, shifted off Γ", "spin": "It was started with a moment, and lost it.", "outcome": "The dopant mixes so strongly with the host's valence band that its holes are neither clearly free nor clearly bound, so they are given no number, Fermi level or mass.", "undoped_gap_eV": 0.779, "conduction_edge": {"shift_eV": 0.17, "weight_kept_percent": 94, "on_the_dopant_percent": 3.3}, "valence_edge": {"note": "It isn't well defined, since the dopant spreads its weight over levels that lie well apart.", "split_between": [{"shift_eV": -0.644, "weight_percent": 32}, {"shift_eV": 0.581, "weight_percent": 64}]}, "impurity_bands_in_the_gap": [{"mean_eV": 0.19, "range_eV": [-0.09, 0.58], "filled_percent": 39, "on_the_dopant_percent": 17, "on_its_neighbours_percent": 31, "can_hold_electrons": 2}], "energies_looked_at_eV": [-0.8, 3.3], "notes": ["It may also have a state with a moment, as another method does. Their energies weren't compared."]}, "TASK, a meta-GGA made for band gaps": {"k_mesh": "6×6×6, shifted off Γ", "spin": "It was started with a moment, and lost it.", "outcome": "The dopant mixes so strongly with the host's valence band that its holes are neither clearly free nor clearly bound, so they are given no number, Fermi level or mass.", "undoped_gap_eV": 1.024, "conduction_edge": {"shift_eV": 0.178, "weight_kept_percent": 94, "on_the_dopant_percent": 3.2}, "valence_edge": {"note": "It isn't well defined, since the dopant spreads its weight over levels that lie well apart.", "split_between": [{"shift_eV": -0.734, "weight_percent": 30}, {"shift_eV": 0.622, "weight_percent": 65}]}, "impurity_bands_in_the_gap": [{"mean_eV": 0.2, "range_eV": [-0.12, 0.62], "filled_percent": 38, "on_the_dopant_percent": 18, "on_its_neighbours_percent": 31, "can_hold_electrons": 2}], "energies_looked_at_eV": [-0.9, 3.6], "notes": ["It may also have a state with a moment, as another method does. Their energies weren't compared."]}, "LAK, a meta-GGA made for gaps and bonding": {"k_mesh": "6×6×6, shifted off Γ", "spin": "It was started with a moment, and lost it.", "outcome": "The dopant mixes so strongly with the host's valence band that its holes are neither clearly free nor clearly bound, so they are given no number, Fermi level or mass.", "undoped_gap_eV": 1.137, "conduction_edge": {"shift_eV": 0.167, "weight_kept_percent": 94, "on_the_dopant_percent": 3.1}, "valence_edge": {"note": "It isn't well defined, since the dopant spreads its weight over levels that lie well apart.", "split_between": [{"shift_eV": -0.619, "weight_percent": 35}, {"shift_eV": 0.644, "weight_percent": 60}]}, "impurity_bands_in_the_gap": [{"mean_eV": 0.21, "range_eV": [-0.09, 0.64], "filled_percent": 52, "on_the_dopant_percent": 20, "on_its_neighbours_percent": 34, "can_hold_electrons": 4}], "energies_looked_at_eV": [-1.5, 3.5], "notes": ["It may also have a state with a moment, as another method does. Their energies weren't compared."]}}, "run_times": ["PBEsol relaxation of a doped cell in VASP, 6 runs (64 atoms): 185 to 262 s each on 8 vCPUs (AMD EPYC).", "r²SCAN relaxation of a doped cell in VASP (64 atoms): 485 s on 16 vCPUs (Intel Xeon).", "r²SCAN relaxation of a doped cell in VASP (64 atoms): 1,397 s on 32 vCPUs (Intel Xeon).", "r²SCAN relaxation of a doped cell in VASP (32 atoms): 1,057 s on 8 vCPUs (Intel Xeon).", "r²SCAN stress of the doped cell in VASP (32 atoms): 621 s on 8 vCPUs (AMD EPYC).", "r²SCAN stress of the undoped cell in VASP (32 atoms): 367 s on 8 vCPUs (AMD EPYC).", "r²SCAN bands of the doped cell in VASP (32 atoms): 333 s on 16 vCPUs (Intel Xeon).", "r²SCAN bands of the undoped cell in VASP (32 atoms): 271 s on 16 vCPUs (AMD EPYC).", "r²SCAN bands of the undoped cell with carriers in a uniform background in VASP (32 atoms): 173 s on 16 vCPUs (Intel Xeon).", "TASK bands of the doped cell in VASP (32 atoms): 340 s on 16 vCPUs (Intel Xeon).", "TASK bands of the undoped cell in VASP (32 atoms): 167 s on 16 vCPUs (Intel Xeon).", "TASK bands of the undoped cell with carriers in a uniform background in VASP (32 atoms): 170 s on 16 vCPUs (Intel Xeon).", "LAK bands of the doped cell in VASP (32 atoms): 748 s on 16 vCPUs (AMD EPYC).", "LAK bands of the undoped cell in VASP (32 atoms): 186 s on 16 vCPUs (Intel Xeon).", "LAK bands of the undoped cell with carriers in a uniform background in VASP (32 atoms): 285 s on 16 vCPUs (AMD EPYC).", "HSE06 bands of the doped cell in VASP (32 atoms): 1,872 s on 32 vCPUs (AMD EPYC).", "HSE06 bands of the undoped cell in VASP (32 atoms): 248 s on 32 vCPUs (Intel Xeon).", "HSE06 bands of the undoped cell with carriers in a uniform background in VASP (32 atoms): 380 s on 32 vCPUs (AMD EPYC)."]}